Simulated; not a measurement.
{"formula": "RbHSO4", "space_group": "P2_1/c", "property": "Bader charges", "method": {"name": "r²SCAN, with Bader's analysis of the density", "program": "our DFT code", "known_error": "In our tests on over 100 crystals, our DFT code's and VASP's mean charges of an element differed by 0.01 e in the median, and by about 0.3 e at most, in perchlorates, where our DFT code's match a calculation with all the electrons."}, "notes": ["Sites are numbered by element in the order of the structure's list, and are given only where an element's atoms differ by 0.05 e or more.", "A Bader charge is not an oxidation state: in a salt it's usually smaller, and in an alloy it also counts how the atoms share the space.", "Our own script averages the atoms' charges, and gives any maximum of the density on a bond between two like atoms of a non-metal or metalloid to those atoms.", "The remaining notes are on the crystal's structure and ground state.", "The gap in r²SCAN is typically 20 to 30% too narrow, by our tests."], "structure": {"cell": {"a": 14.223, "b": 4.617, "c": 14.695, "beta": 119.87}, "sites": [["Rb", "4e", 0.1224, 0.1218, 0.4174], ["Rb", "4e", 0.3767, 0.7065, 0.3375], ["H", "4e", 0.1374, 0.7054, 0.6136], ["H", "4e", 0.3766, 0.206, 0.1415], ["S", "4e", 0.126, 0.2055, 0.1748], ["S", "4e", 0.3717, 0.7285, 0.5798], ["O", "4e", 0.0337, 0.0892, 0.18], ["O", "4e", 0.1006, 0.0188, 0.6185], ["O", "4e", 0.1487, 0.002, 0.1014], ["O", "4e", 0.2248, 0.2131, 0.2766], ["O", "4e", 0.2853, 0.6036, 0.4835], ["O", "4e", 0.3332, 0.5337, 0.1196], ["O", "4e", 0.4112, 0.4883, 0.6685], ["O", "4e", 0.4673, 0.6925, 0.0733]], "relaxed_in": "r²SCAN", "starting_structure": "a measured one from the Crystallography Open Database"}, "values": {"mean_charges_e": {"Rb": 0.92, "H": 0.67, "S": 4.04, "O": -1.41}, "charges_of_unlike_sites_e": {"O1": -1.43, "O2": -1.44, "O3": -1.34, "O4": -1.43, "O5": -1.43, "O6": -1.42, "O7": -1.34, "O8": -1.43}, "mean_basin_volumes_Å3": {"Rb": 26.4, "H": 1.3, "S": 3.7, "O": 17.6}}, "ground_state": {"method": "r²SCAN", "program": "our DFT code", "energy_above_hull_meV_per_atom": 0, "magnetic_order": "none"}, "notes_on_the_results": {"notes": ["The basins leave out 2% of the cell, where the density is under 0.001 electrons per bohr³."]}, "run_times": {"this_property": ["Our DFT code, r²SCAN single point with Bader charges (56 atoms, 48 k-points): 35 s on 16 vCPUs (Intel Xeon)."]}}